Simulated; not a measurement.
{"subject": "Segregation of F to the coincidence interface of Ru(0001) with two sheets of graphene", "series": ["Guests at the coincidence interface of Ru(0001) with two sheets of graphene, in which the guest changes", "F at the interfaces of Ru (hcp), in which the other material or the faces that meet changes"], "method": "Plane-wave PAW r²SCAN+rVV10, at a cutoff of 570 eV, with no spin–orbit coupling, zero-point energy or entropy. The periodic cell has 155 sites and one guest for every 0.82 nm² of the interface, 9.7 Å from its images. Its size is fixed, and its second interface, whose atoms are held, is 15.4 Å away across the Ru. The learned potential PET-MAD proposed forms at the interface from 68 starts. r²SCAN+rVV10 relaxed 6 of those forms, mostly the likeliest to be lowest. The perfect crystal, in a cell of 96 sites, was searched likewise. The starts had the guest both on sites and in holes, and an atom that it replaces goes to the perfect crystal. A guest beside a vacancy wasn't tried, and a large one may lie lower there. Nor was it tried on the sites of the C or inside that, where it may lie lower. Relaxations ran to 0.015 eV/Å, looser than the program's default, on 6 k-points with a Gaussian smearing of 0.25 eV. Each energy is a single point on 31 k-points, at a smearing of 0.15 eV, with a search for lower electronic states, extrapolated to no smearing. In those the program solves a few k-points and interpolates to the rest, which isn't its default, and the search's trials take a coarser mesh. The other cells' meshes are about as dense. The other methods are such single points on r²SCAN+rVV10's lowest structures, scaled to their own volume of Ru: rev-vdW-DF2 (510 eV, lengths × 1.0054) and RPBE+D4 (510 eV, lengths × 1.0022). Neighbours are an element's atoms up to 1.25 times as far as its nearest. A segregation energy is a form's energy less that of the guest's lowest form in the perfect crystal, so a negative one means that the interface binds it. Whether the guest would dissolve or precipitate isn't tested.", "known_errors": "In our tests on 6 cases at interfaces, twice the area moved the lowest segregation energy by 0.04 eV on average (8% of the mean size, and at most 0.11 eV), and the change in the work of separation by 0.07 eV on average (8% of the mean size, and at most 0.18 eV). Harder searches on other potentials found a form over 0.05 eV lower, in the bulk or at the interface, in none of 20 random cases, and on the faces in 4 of 20. None of those tests had a compound wire or SiO2. ", "lab_check": "Too few measurements could be compared to pass or fail our segregation energies at interfaces. Against the only one, a loosely measured enthalpy at Al's interface with Al₂O₃, r²SCAN bound the guest too weakly, by 57% of the measured size.", "clean_interface": {"method": "r²SCAN+rVV10", "surface_cells_of_wire_and_partner": [13, 16], "angle_between_their_shortest_lattice_vectors_deg": 13.9, "wire_strain_percent": 0, "partner_principal_strains_percent": [-1.0, -1.0], "wire_thickness_A": 15.4, "partner_thickness_A": 6.3, "wire_atoms_in_a_full_layer": 13, "wire_atoms_added_at_the_interface": 0, "wires_outer_layers": [{"atoms": 13, "spacing_from_the_partners_first_layer_A": 2.46}], "pairs_across_the_interface": {"Ru-C": {"shortest_A": 2.22, "within_2.66_A": {"pairs_per_nm2": 19.5, "mean_A": 2.38}}}, "work_of_separation_J_m2": 0.72, "work_of_parting_one_layer_within_the_wire_J_m2": 6.76, "found_by": "learned potentials' searches over translations and the number of the wire's atoms, with the lowest forms relaxed in r²SCAN+rVV10. The orientation and termination were chosen, and the interface was kept sharp."}, "doubts": ["Some of these results are doubtful; see the notes after them."], "in_the_perfect_crystal": [{"form": "in place of Ru", "r²SCAN+rVV10": {"site_without_the_guest": {"neighbours": "12 Ru at a mean 2.66 Å", "Voronoi_volume_A3": 13.4}, "guest_off_that_site_A": 0.71, "guest_to_neighbours_A": {"Ru": [2.15, 2.15, 2.15]}, "guest_Voronoi_volume_A3": 13.4, "largest_move_of_the_host_A": 0.05, "guest_Bader_charge_e": -0.68}}, {"form": "interstitial", "r²SCAN+rVV10": {"nearest_site_of_the_clean_cell_A": 1.68, "guest_to_neighbours_A": {"Ru": [1.98, 1.98, 1.98, 2.3, 2.3, 2.31]}, "guest_Voronoi_volume_A3": 9.7, "largest_move_of_the_host_A": 0.3, "guest_Bader_charge_e": -0.73, "above_the_lowest_eV": 1.6}}], "at_the_interface": [{"form": "in place of Ru, 0.6 Å from the plane (the roomiest site)", "such_places_per_nm2": 3.66, "r²SCAN+rVV10": {"site_without_the_guest": {"neighbours": "9 Ru at a mean 2.64 Å and 8 C at a mean 3.23 Å", "Voronoi_volume_A3": 14.4}, "guest_off_that_site_A": 1.13, "guest_to_neighbours_A": {"Ru": [2.07, 2.07], "C": [2.49, 2.56, 2.64, 2.81, 2.86, 2.97, 3.04]}, "guest_Voronoi_volume_A3": 14.4, "largest_move_of_the_host_A": 0.08, "guest_Bader_charge_e": -0.69, "segregation_energy_eV": -3.42}}, {"form": "interstitial, 0.2 Å from the plane", "such_places_per_nm2": 1.22, "r²SCAN+rVV10": {"nearest_site_of_the_clean_cell_A": 1.88, "guest_to_neighbours_A": {"Ru": [2.05, 2.05, 2.05], "C": [2.16, 2.44, 2.44, 2.45]}, "guest_Voronoi_volume_A3": 10.9, "largest_move_of_the_host_A": 0.22, "guest_Bader_charge_e": -0.7, "segregation_energy_eV": -2.97}}], "lowest_form": {"segregation_energy_eV": {"r²SCAN+rVV10": -3.42, "rev-vdW-DF2": -3.26, "RPBE+D4": -3.31}, "agreement": "The methods agree on the sign. In r²SCAN+rVV10, rev-vdW-DF2 and RPBE+D4 the interface binds the guest. They span 0.16 eV, or 5% of the largest."}, "cohesion": {"method": "The cell is parted between its two materials by 13 Å of vacuum, with a dipole correction, and relaxed. The change in the work of separation is the guest's energy on the faces less that in its lowest form at the interface (Rice and Wang's measure), so a positive one strengthens it and a negative one embrittles it. This is ideal brittle parting, with no plasticity, and it matters only as far as the guest gathers there. r²SCAN+rVV10 relaxed 7 of the potential's forms on the faces. The two materials stay joined at the cell's second interface.", "lab_check": "This sort missed its lab check, of the sign of a guest's effect on adhesion. With the guest in the lowest form that counted on either face, r²SCAN (in some cases r²SCAN+rVV10) had the right sign in 12 of 13 cases where it lowers a measured adhesion, and in 6 of 11 where it raises one (3 of 11 before we found values on oxides' faces unsound, and stopped counting them). With the guest kept on the wire's face those were 9 of 13 and 9 of 11. Most of the measurements are loose, and a bare face can be far more reactive than a real one.", "with_the_guest_on_the_face_of_the_wire": {"form": "added, 1.6 Å beyond the outermost plane of the face of Ru", "r²SCAN+rVV10": {"guest_to_neighbours_A": {"Ru": [2.25, 2.25, 2.25]}, "largest_move_of_the_host_A": 0.07, "guest_Bader_charge_e": -0.67, "change_in_work_function_eV": 0.15, "segregation_energy_eV": -5.17}, "change_in_work_of_separation_eV_per_guest": {"r²SCAN+rVV10": -1.75, "rev-vdW-DF2": -1.72, "RPBE+D4": -2.12}, "at_this_coverage": {"r²SCAN+rVV10": {"J_m2": -0.34, "percent_of_the_clean_work": -47.6}}, "agreement": "The methods agree on the sign. In r²SCAN+rVV10, rev-vdW-DF2 and RPBE+D4 it lowers the work of separation of the interface. They span 0.40 eV, or 19% of the largest."}, "with_the_guest_on_the_face_of_the_other_material": {"form": "added, 2.0 Å beyond the outermost plane of the face of C", "r²SCAN+rVV10": {"guest_to_neighbours_A": {"C": [1.52]}, "largest_move_of_the_host_A": 0.45, "guest_Bader_charge_e": -0.6, "change_in_work_function_eV": 1.34, "segregation_energy_eV": -2.6}, "change_in_work_of_separation_eV_per_guest": {"r²SCAN+rVV10": 0.81, "rev-vdW-DF2": 0.6, "RPBE+D4": 0.26}, "at_this_coverage": {"r²SCAN+rVV10": {"J_m2": 0.16, "percent_of_the_clean_work": 22.0}}, "agreement": "The methods agree on the sign. In r²SCAN+rVV10, rev-vdW-DF2 and RPBE+D4 it raises the work of this parting, which isn't the easiest. They span 0.55 eV, or 68% of the largest."}}, "structure": {"about": "The lowest form at the interface, relaxed in r²SCAN+rVV10, in Å, from the guest outwards. The interface is normal to z.", "cell": [[9.439, 2.335, 0.0], [-6.742, 7.006, 0.0], [-5.394, 1.557, 21.679]], "atoms": "F 0.00 0.00 0.00; Ru 1.40 1.38 -0.63; Ru -1.42 1.37 -0.63; C -0.01 0.63 2.41; C -1.03 -0.35 2.32; C 1.34 0.25 2.26; C -0.68 -1.70 2.13; C 1.66 -1.11 2.05; Ru 2.72 -0.98 -0.59; C 0.66 -2.08 2.01; Ru -2.77 -0.95 -0.60; Ru 1.34 -0.18 -2.68; Ru -1.35 -0.19 -2.67; C -0.35 1.99 2.26; C -2.35 0.04 2.07; C 2.32 1.22 2.01; Ru -0.01 2.15 -2.64; C -1.69 2.37 2.03; Ru 1.31 -3.27 -0.63; Ru -0.01 -2.45 -2.64; C -2.69 1.40 1.96; C -1.68 -2.65 1.79; Ru -1.36 -3.31 -0.60; C 0.65 2.96 2.03; C 2.99 -1.49 1.70; C 1.99 2.58 1.94; Ru 0.01 3.77 -0.61; C -3.35 -0.91 1.74; C 1.00 -3.42 1.65; C 3.67 0.84 1.72; C -3.03 -2.27 1.69; Ru 4.05 1.37 -0.60; Ru -4.04 1.43 -0.63; C 4.01 -0.53 1.64; Ru 2.70 2.17 -2.68; Ru -2.71 2.18 -2.68; Ru 2.68 -2.50 -2.65; Ru -2.68 -2.50 -2.66; C -1.37 -4.02 1.63; C -2.04 3.72 1.73; C 0.32 4.30 1.70; C -4.04 1.78 1.62; C 3.36 -2.87 1.64; Ru 4.03 -0.16 -2.68; Ru -4.06 -0.15 -2.67; Ru -0.01 -0.94 -4.77; C -4.74 -0.54 1.63; Ru -1.36 1.39 -4.79; Ru 1.34 1.39 -4.80; Ru 4.08 -3.30 -0.60; C -5.07 0.83 1.59; C 0.33 -0.75 5.34; C -0.01 0.61 5.40; Ru 5.37 -0.96 -0.67; Ru 2.69 -0.94 -4.79; Ru -2.70 -0.94 -4.79; C -0.68 -1.72 5.27; C -1.36 1.01 5.34; C 1.67 -1.14 5.27; C -4.40 3.16 1.61; C 1.01 1.59 5.34; C 5.38 -0.92 1.55; C -2.37 0.03 5.27; C -2.03 -1.33 5.25; C 2.35 1.20 5.27; C 2.69 -0.16 5.25; Ru -1.35 -3.27 -4.79; Ru 1.34 -3.27 -4.80; C -0.35 -3.09 5.15; C -1.70 2.37 5.27; C 2.01 -2.50 5.15; C 0.67 2.95 5.27; C -0.68 3.34 5.25; C -3.72 0.42 5.15; C 5.72 -2.30 1.66; Ru -5.41 2.16 -2.69; Ru 4.04 1.39 -4.80; C -3.04 -2.30 5.18; Ru -4.06 1.39 -4.80; Ru 5.38 -2.52 -2.68; C 4.03 -0.55 5.18; C -3.04 2.76 5.15; Ru 2.69 3.73 -4.80; C -6.45 1.21 1.60; C -4.05 1.78 5.10; C -2.71 -3.67 5.16; Ru -6.76 1.34 -0.65; C -4.73 -0.55 5.14; C 4.37 -1.92 5.16; C -4.39 -1.91 5.16; Ru 1.34 -0.16 -6.93; Ru -1.35 -0.16 -6.93; C -1.02 4.70 5.18; Ru 4.03 -3.27 -4.79; Ru -0.01 2.17 -6.92; Ru 5.39 -0.94 -4.79; Ru -0.01 -2.49 -6.92; C -3.38 4.12 5.14; C -6.76 2.59 1.60; C -5.40 2.17 5.05; Ru 2.69 2.17 -6.93; Ru -2.71 2.18 -6.93; Ru 2.69 -2.49 -6.91; C -6.08 -0.16 5.15; Ru 4.04 -0.16 -6.93; Ru -4.05 -0.16 -6.93; C -6.41 1.20 5.10; C -5.74 3.53 5.10; Ru -0.01 0.61 8.43; Ru 1.34 -4.83 -6.92; Ru 1.35 -1.73 8.45; Ru -1.36 -1.72 8.45; Ru 8.09 -2.51 -2.68; Ru 2.69 0.61 8.45; Ru 6.73 -3.28 -4.79; Ru -2.72 0.61 8.45; Ru -1.36 2.95 8.45; Ru 1.34 2.96 8.45; Ru -0.01 -0.94 -9.04; Ru 5.39 -2.50 -6.92; Ru 1.34 1.39 -9.06; Ru -1.35 1.40 -9.06; C -7.76 1.58 5.15; Ru 2.69 -0.94 -9.06; Ru -2.70 -0.94 -9.06; Ru 4.04 -1.73 8.45; Ru -4.06 -1.72 8.45; Ru 6.74 -0.16 -6.91; Ru 1.34 -3.27 -9.06; Ru -4.05 2.95 8.45; Ru 4.04 1.39 -9.06; Ru -4.05 1.40 -9.06; C -8.10 2.95 5.14; Ru -5.41 0.62 8.45; Ru 2.69 3.73 -9.05; Ru 4.04 -3.27 -9.05; Ru -0.01 -0.94 10.48; Ru 5.39 -0.94 -9.06; Ru -1.36 1.39 10.49; Ru 1.34 1.39 10.49; Ru 2.69 -0.94 10.49; Ru -2.71 -0.94 10.49; Ru 8.08 -2.50 -6.93; Ru -1.36 -3.27 10.49; Ru -0.01 3.73 10.49; Ru -6.75 2.95 8.45; Ru -4.06 1.39 10.49; Ru -2.70 3.73 10.49; Ru -4.05 -3.28 10.50; Ru 6.73 -3.28 -9.06; Ru -5.41 -0.94 10.49; Ru 8.08 -0.94 -9.06; Ru -5.40 3.73 10.49; Ru -6.75 1.39 10.49; Ru -9.45 2.96 8.45"}, "notes_on_the_results": {"doubts": ["In RPBE+D4, at the interface, the program questioned a state or an energy (dispersion_reference_change)."]}, "run_times": ["r²SCAN+rVV10 stresses of the perfect crystal, for its lattice, in the DFT code (2 atoms): 25 s on 16 vCPUs (AMD EPYC).", "relaxations with the learned potential PET-MAD, which propose the guest's sites, 4 runs (96 to 155 atoms): 92 to 543 s each on 16 vCPUs (AMD EPYC, Intel Xeon).", "r²SCAN+rVV10 relaxation, 18 runs (96 to 156 atoms): 152 to 2,759 s each on 8 vCPUs (AMD EPYC, AMD EPYC 9755, Intel Xeon, Intel Xeon Platinum 8259CL).", "r²SCAN+rVV10 single point, with a search for lower electronic states, in the DFT code, 4 runs (96 to 155 atoms): 431 to 998 s each on 16 vCPUs (AMD EPYC).", "rev-vdW-DF2 stresses of the perfect crystal, for its lattice, in the DFT code (2 atoms): 16 s on 16 vCPUs (AMD EPYC).", "rev-vdW-DF2 single point, with a search for lower electronic states, in the DFT code, 2 runs (96 atoms): 658 to 728 s each on 8 vCPUs (AMD EPYC 9755).", "RPBE+D4 stresses of the perfect crystal, for its lattice, in the DFT code (2 atoms): 14 s on 16 vCPUs (AMD EPYC).", "RPBE+D4 single point, with a search for lower electronic states, in the DFT code, 2 runs (96 atoms): 560 to 659 s each on 8 vCPUs (AMD EPYC 9755, Intel Xeon 6975P-C).", "r²SCAN+rVV10 single point, with a search for lower electronic states, in the DFT code, 7 runs (155 to 156 atoms): 78 to 118 s each on one H100.", "rev-vdW-DF2 single point, with a search for lower electronic states, in the DFT code, 6 runs (155 to 156 atoms): 33 to 52 s each on one H100.", "RPBE+D4 single point, with a search for lower electronic states, in the DFT code, 6 runs (155 to 156 atoms): 27 to 47 s each on one H100.", "r²SCAN+rVV10 relaxation, 9 runs (155 to 156 atoms): 26 to 59 s each on one H100."]}